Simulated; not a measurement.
{"formula": "Ba2AuIn3Sn4", "space_group": "P-4m2", "property": "relaxed structure and formation energy", "method": {"name": "r²SCAN", "program": "dft", "known_error": "On alloys and other crystals with few anions or none in our tests, it missed measured formation enthalpies by 0.05 eV per atom and volumes by 1.5% on average. Its competing phases and elements may have used any of our builds. Put on one zero, their energies agreed within 0.13 meV per atom in nine of ten, but about one magnetic run in fifty ended in another state."}, "notes": ["A learned potential took the relaxation's first steps, and DFT finished it. No distortion of lower symmetry was looked for, except any that an order of spins or orbitals brings, so the crystal may be unstable against one.", "The values with spin–orbit coupling rest on a further run, with no atom moved. All the others leave it out.", "The hull is built from a list of measured and predicted phases of these elements, in the same method. Most of those were relaxed by a learned potential and then loosely by DFT, which in a few left the potential's cell as it was.", "In our tests the cohesive energies of 22 transition metals missed by 0.4 eV per atom on average, and a compound carries its elements' errors in proportion.", "The states at the Fermi level are averaged over about 0.1 eV.", "A label such as In1 counts that element's sites, in the structure's order.", "The formation energy is relative to bcc Ba, fcc Au, tetragonal In and grey Sn.", "Our list of phases has no other structure of this formula, so none was compared.", "r²SCAN puts grey tin, the reference for Sn, about 0.1 eV per atom too far below white tin, the metal (against the real difference in Mehl et al., arXiv:2010.07168). So a metal's formation energy can be about 0.1 eV too high for each Sn atom, as our fit to measured intermetallics also finds, with a wide scatter. That changes its energy above the hull only where elemental Sn is a competing phase."], "values": {"formation_energy_eV_per_atom": -0.471, "energy_above_hull_meV_per_atom": 64, "cohesive_energy_eV_per_atom": 3.24, "band_gap_eV": 0.0, "states_at_fermi_level_per_eV_per_atom": 0.32, "unenhanced_sommerfeld_coefficient_mJ_per_K2_per_mol_of_atoms": 0.75, "density_g_per_cm3": 7.1, "volume_Å3_per_atom": 30.17, "magnetic_order": "none", "formation_energy_with_spin_orbit_eV_per_atom": -0.473, "band_gap_with_spin_orbit_eV": 0.0, "states_at_fermi_level_with_spin_orbit_per_eV_per_atom": 0.32, "dimensions_of_bonding": 3, "is_polar": false, "nearest_neighbours_Å": {"In–Sn": 2.83, "Au–Sn": 2.91, "Ba–Au": 3.71}, "neighbours": {"Ba": "2 Au at 3.71 Å, 6 In (2 at 3.71 and 4 at 3.96 Å) and 9 Sn (4 at 3.89, 4 at 3.95 and 1 at 4.00 Å)", "Au": "4 Sn at 2.91 Å, 4 In at 3.66 Å and 4 Ba at 3.71 Å", "In1": "4 Sn at 2.91 Å, 4 Au at 3.66 Å and 4 Ba at 3.71 Å", "In2": "5 Sn (1 at 2.83 and 4 at 2.97 Å) and 4 Ba at 3.96 Å", "Sn1 and Sn2": "4 In at 2.97 Å, 4 Sn at 3.66 Å and 4 Ba at 3.95 Å", "Sn3": "3 In (1 at 2.83 and 2 at 2.91 Å), 2 Au at 2.91 Å and 5 Ba (4 at 3.89 and 1 at 4.00 Å)"}, "lowest_mixture_of_other_formulas": [{"formula": "BaAuIn2Sn", "space_group": "I4mm", "share_of_atoms": 0.5, "formation_energy_eV_per_atom": -0.629, "structure_is_from": "OQMD"}, {"formula": "BaSn2", "space_group": "P-3m1", "share_of_atoms": 0.225, "formation_energy_eV_per_atom": -0.696, "structure_is_from": "the Materials Project"}, {"formula": "Sn", "share_of_atoms": 0.15}, {"formula": "BaIn4", "space_group": "I4/mmm", "share_of_atoms": 0.125, "formation_energy_eV_per_atom": -0.513, "structure_is_from": "the Materials Project"}], "energy_above_that_mixture_meV_per_atom": 64}, "structure": {"cell": {"a": 5.172, "c": 11.279}, "sites": [["Ba", "2g", 0, 0.5, 0.2356], ["Au", "1a", 0, 0, 0], ["In", "1b", 0.5, 0.5, 0], ["In", "2g", 0, 0.5, 0.6299], ["Sn", "1c", 0.5, 0.5, 0.5], ["Sn", "1d", 0, 0, 0.5], ["Sn", "2g", 0, 0.5, 0.8812]], "relaxed_in": "r²SCAN", "before_relaxation": {"source": "a calculated one from the Alexandria database", "space_group": "P-4m2", "cell": {"a": 5.194, "c": 11.469}, "sites": [["Ba", "2g", 0, 0.5, 0.2339], ["Au", "1a", 0, 0, 0], ["In", "1b", 0.5, 0.5, 0], ["In", "2g", 0, 0.5, 0.6323], ["Sn", "1c", 0.5, 0.5, 0.5], ["Sn", "1d", 0, 0, 0.5], ["Sn", "2g", 0, 0.5, 0.8817]]}}, "notes_on_the_results": {"notes": ["No moments survive from a start with parallel spins."]}, "run_times": {"relaxation_and_ground_state": ["The learned potential PET-MAD, first guess at the structure, which DFT may not use (10 atoms): 13 s on 4 vCPUs (AMD EPYC).", "r²SCAN single point, 4 runs (10 atoms): from 24 s (100 k-points, light settings) to 53 s (294 k-points) on 4 vCPUs (Intel Xeon), summing to 2.5 min.", "r²SCAN relaxation (10 atoms, 128 k-points, 5 steps): 8 s on 16 vCPUs (AMD EPYC).", "r²SCAN single point with band energies (10 atoms, 144 k-points, bands at 91 k-points): 14 s on 16 vCPUs (AMD EPYC).", "r²SCAN single point with density of states (10 atoms, 64 k-points, 512-point k-mesh for the density of states): 51 s on 4 vCPUs (Intel Xeon).", "r²SCAN+SOC single point with density of states (10 atoms, 64 k-points, 512-point k-mesh for the density of states): 26 s on 16 vCPUs (AMD EPYC).", "Together these used 27 vCPU-minutes."]}}